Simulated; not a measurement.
{"formula": "SrRu4As12", "space_group": "Im-3", "property": "optical response and colour of a metal", "method": {"name": "r²SCAN", "program": "dft", "known_error": "In our tests on 21 metals, its reflectance near 633 nm missed the measured one by 4 percentage points in the median, but by 19 to 28 in copper, TiN and AuAl₂, and in an earlier test by 38 in VN."}, "notes": ["The spectrum is that of independent particles, without local fields or spin–orbit coupling. The free electrons' damping isn't calculated, but taken as 0.1 eV. The transitions between bands are smeared by 0.1 eV, and their lifetimes, which would smooth peaks and dips, are left out.", "A reflectance is a flat surface's at normal incidence, and the colour is that of its mirror reflection in daylight. They and ε are means over polarisations. The film is free-standing and has that mean ε, and the sunlight is AM1.5G. The sphere is far smaller than the wavelength, and a value for a range is a mean over photon energy.", "The lowest plasmon is taken as the first energy at which ε₁ rises through zero with an ε₂ under 2, or under 5 if that zero is sharp. The strongest peak of energy loss can lie far higher. Over 8 eV ε₁ often grazes zero, so the plasmon can be many eV wide, and another zero could have counted. Its energy hasn't been tested against measurement."], "values": {"unscreened_plasma_energy_of_free_electrons_eV": 1.61, "lowest_plasmon_eV": 18.8, "interband_onset_eV": null, "reflectance_percent": {"450 nm": 48, "550 nm": 47, "633 nm": 41, "650 nm": 40}, "permittivity_at_633_nm": {"ε1": 20, "ε2": 5.5}, "interband_ε2": {"0.5 eV": 39, "0.75 eV": 23, "1 eV": 10, "1.25 eV": 9.5, "1.5 eV": 7.0, "2 eV": 6.0, "3 eV": 22, "5 eV": 13}, "colour_CIELAB": {"L*": 74, "a*": -4, "b*": -2, "C*": 5}, "sunlight_absorbed_by_an_opaque_piece_percent": 57, "daylight_through_a_10_nm_film_percent": 26, "absorption_of_a_small_sphere_in_water_um2_per_um3": {"400 to 700 nm": 4.8, "700 to 1350 nm": 4.1}, "mean_interband_ε2_from_800_to_2500_nm": 15}, "structure": {"cell": {"a": 8.555}, "sites": [["Sr", "2a", 0, 0, 0], ["Ru", "8c", 0.25, 0.25, 0.25], ["As", "24g", 0, 0.1502, 0.3522]], "relaxed_in": "r²SCAN", "starting_structure": "a calculated one from the Alexandria database"}, "ground_state": {"method": "r²SCAN", "program": "dft", "energy_above_hull_meV_per_atom": 11, "magnetic_order": "none"}, "notes_on_the_results": {"notes": ["The mean ε₁ first rises through zero at 0.17 eV, but with an ε₂ of 87 that is too damped to count as a plasmon. The lowest zero that is sharp, or has little loss, is the plasmon at 18.80 eV.", "Up to 8 eV, the mean ε₂ of the transitions between bands has a local peak of 26 at 3.8 eV. It is already over 1 at 0.3 eV, the lowest energy that is looked at, so no onset is given. A clear window, in which it stays under 1 just above the plasmon, is looked for only where the plasmon lies under 5 eV.", "Between 0.5 and 5 eV, a small sphere of it in water absorbs with its most prominent peak at 0.90 eV, where its cross-section for each volume is 5.7 μm² per μm³ and ε is 3.6 + 13i. By 5 eV that cross-section has risen further, to 41. The sphere's plasmon needs ε₁ near −3.5 and a small ε₂."]}, "run_times": {"this_property": ["r²SCAN single point with independent-particle optics (17 atoms, 6×6×6 k-mesh, 245 bands, k·p interpolation between the k-points): 2.8 min on 4 vCPUs (Intel Xeon)."]}}